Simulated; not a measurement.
{"formula": "ZnGa2O4", "space_group": "Fd-3m", "property": "the optical frequencies, with the atoms that move in each", "method": {"name": "lattice dynamics at Γ, starting from the crystal as relaxed in SCAN", "program": "VASP 6.6.1", "run_in": "SCAN", "as_run": ["VASP calculated the vibrations at Γ from displacements in SCAN, for the relaxed crystal."], "in_general": "The harmonic frequencies at the zone centre of the primitive cell are calculated in the ground state's own method and magnetic order, for a metal or an insulator. They leave out the longitudinal shift, anharmonicity and the rest of the zone, so they can't show that a crystal is stable. Against 15 or more crystals' measurements, r²SCAN's and HSE06's highest frequency was typically 2 or 3% off, more if soft. Our DFT code gives the force constants, or VASP the forces on displaced atoms, from which our own scripts take them. The scripts impose the crystal's symmetry and the acoustic sum rule, and find the modes."}, "notes": ["VASP calculated the vibrations at Γ from displacements in SCAN, for the relaxed crystal."], "values": {"lowest_optical_vibration_at_Γ_in_cm⁻¹": 132, "highest_vibration_at_Γ_without_the_longitudinal_shift_in_cm⁻¹": 709}, "structure": {"origin_choice": 2, "cell": {"a": 8.325}, "sites": [["Zn", "8a", 0.125, 0.125, 0.125], ["Ga", "16d", 0.5, 0.5, 0.5], ["O", "32e", 0.2615, 0.2615, 0.2615]], "relaxed_in": "SCAN", "starting_structure": "a calculated one from the Materials Project"}, "notes_on_the_results": {"notes": ["Optical vibrations at Γ in cm⁻¹, each with the element that has the largest share of its kinetic energy: 132 (×3, 94% Ga), 174 (×3, 54% Zn), 184 (×3, 95% Zn), 218 (×2, 99% Ga), 331 (×3, 71% Ga), 340 (×3, 100% O), 375 (×2, 100% O), 400 (×3, 68% O), 405 (99% Ga), 429 (×3, 94% O), 466 (×3, 96% O), 557 (×2, 99% O), 561 (×3, 91% O), 608 (×3, 99% O), 696 (99% O), 709 (100% O). In a polar crystal these are the transverse frequencies.", "Each element's frequency in cm⁻¹, if one of its atoms moved in every primitive cell, all in step, with the other atoms held, as a root mean square over sites and directions: Zn 209, Ga 265 and O 487. The root mean square of all the frequencies at Γ, with the three acoustic ones as zero, is 402 cm⁻¹."]}, "run_times": {"this_calculation": ["VASP, SCAN forces in one displaced cell for Γ phonons, 6 runs (14 atoms, 4×4×4 k-mesh): 41 to 58 min each on 16 vCPUs, summing to 4.9 h."]}}